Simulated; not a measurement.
{"formula": "Tl2BeSnTe4", "space_group": "I-42m", "property": "Mössbauer parameters", "of": {"nucleus": "119Sn"}, "method": {"name": "r²SCAN+rVV10", "program": "dft", "known_error": "In our tests its isomer shifts missed 27 measured ones by 0.12 mm/s on average, and its splittings were typically a quarter off, and too large for tin(II)."}, "notes": ["The parameters are for atoms at rest. Velocities are for the γ ray of 23.87 keV. The splitting has the sign of eQVzz, for the excited level's tabulated quadrupole moment Q of −132 mb (Stone, IAEA, INDC(NDS)-0833, 2021).", "The isomer shift is against CaSnO₃ or SnO₂, from the density at the nucleus by a straight line that is fitted to the measured shifts of 27 sites. How well it ranks similar crystals hasn't been tested.", "Spin–orbit coupling is left out, which can move the gradients at and beside Tl, Sn and Te. In our tests it moved some heavy elements' by next to nothing, and Bi's in Bi₂Se₃ by over half.", "The remaining notes are on the crystal's structure and ground state.", "Without spin–orbit coupling, a narrow gap in r²SCAN+rVV10 of a compound of Sb, Te, Hg or Tl can be too wide as well as too narrow.", "With spin–orbit coupling a gap in r²SCAN+rVV10 is usually too narrow, so it needn't be nearer the real one than the gap without."], "values": {"sites": {"Sn": {"isomer_shift_mm_per_s": 1.9, "quadrupole_splitting_mm_per_s": 0.1, "Vzz_1e21_V_per_m2": -1.19, "asymmetry": 0, "Vzz_axis": "along c"}}}, "structure": {"cell": {"a": 8.495, "c": 6.807}, "sites": [["Tl", "4c", 0, 0.5, 0], ["Be", "2a", 0, 0, 0], ["Sn", "2b", 0, 0, 0.5], ["Te", "8i", 0.1677, 0.1677, 0.222]], "relaxed_in": "r²SCAN+rVV10", "starting_structure": "a calculated one, made by putting other elements into a structure from the Materials Project or the Crystallography Open Database and relaxing it with the learned potential PET-OMat"}, "ground_state": {"method": "r²SCAN+rVV10", "program": "dft", "energy_above_hull_meV_per_atom": 28, "magnetic_order": "none"}, "notes_on_the_results": {"notes": ["By Löwdin's projections, Sn's valence shell holds 1.38 s and 2.21 p electrons, of which the p orbital along the axis of Vzz holds 0.70 electrons, and the two across it 0.75 each on average. These counts move charge from anions to cations, so they compare only between sites with like neighbours, and to about 0.03 electron. In our tests an imbalance of under 0.2 electron followed the gradient poorly. In a few test crystals an s electron was worth about +3.6 mm/s of shift, and a p electron −0.4."]}, "run_times": {"this_property": ["r²SCAN+rVV10 single point with electric field gradients (8 atoms, 192 k-points): 31 s on 4 vCPUs (Intel Xeon).", "r²SCAN+rVV10 single point (8 atoms, 192 k-points): 31 s on 4 vCPUs (Intel Xeon).", "Together these used 4.1 vCPU-minutes."]}}